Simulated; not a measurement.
{"material": "A free film of θ (C2/m) Al2O3 with (001) faces, 6 layers of cations thick, in a 2×1 cell, at its crystal's own lattice, with 1 × (O replaced by 2 Cl) on each face of the cell", "series": ["A free film of θ (C2/m) Al2O3 with (001) faces, 6 layers of cations thick, in a 2×1 cell, at its crystal's own lattice, with both faces ended alike. What changes is the ending."], "method": "Plane-wave PAW DFT in VASP 6.6.1, with static nuclei and a 600 eV cutoff, on a neutral periodic film of Al24O34Cl4 with 14 Å of vacuum and a dipole correction. It was cut from the crystal's r²SCAN+rVV10 structure (indexed on a cell of 11.771, 2.904 and 5.610 Å at 90.0°, 104.0° and 90.0°), with a face of 5.807 × 6.062 Å at 76.1°. Energies are on a 2×2 k-mesh that is shifted off Γ. Levels are on a 2×2 one with Γ, which can miss a band's edge, and so are HSE06's energies, as differences from r²SCAN+rVV10's. One-shot HSE06 is HSE06's energy and levels on r²SCAN+rVV10's orbitals, without self-consistency. There is no vibrational energy, substrate or electrode. The learned potential PET-MAD, with an electrostatic term of ours, relaxed 762 arrangements of a face on 2 cuts of the crystal, with the inside held, and then 38 whole films. It also relaxed 3 starts made from the forms that like films take at another thickness or strain, in a smaller cell or in a like compound. With steps from PET-MAD, r²SCAN+rVV10 relaxed 1 structure. No larger cell was searched, and no other phase unless this film or a like one fell into it. Its cations were cut only as they can be in the face's smallest cell. Every atom was free, with no symmetry. The other functionals' values are single points on that structure and on its crystal's. By our own marks, a film keeps its phase if at most a twentieth of its middle layers' bonds break, as few are new, and as vectors they lie within 0.35 Å of the crystal's on average. A bond that moves by over 1.2 Å counts as broken.", "known_errors": ["We have no measured energy for this sort of ending.", "The crystals' ionisation energies in HSE06, one-shot or self-consistent, against 9 from photoemission on oxides and GaN: 7% off on average (our mark is 10%), and 3 are too large in size; the changes between them are 71% off (mark 50%), and 24 of 27 go the right way. This missed our marks.", "A search with twice the effort, from another seed, found a lower form, by over 0.02 J/m², in 3 of 34 films with an ending or moved ions that keep their phase. The largest gain was 0.09 J/m², or 8% of their mean surface energy.", "The records give the forms so found, but a film with no such start may have missed as much.", "In PBEsol, Quantum ESPRESSO's energies for each area differ from VASP's by 1.1% on average, in 82 of our bare films.", "On average over the 27 of our bare Al2O3 films that had both, one-shot HSE06 differs from self-consistent HSE06 by 0.2% in the energy for each area, +0.06 eV (+0.8%) in the ionisation energy and -0.01 eV (-0.2%) in the gap."], "thickness_at_the_crystal's_density_nm": 1.63, "r²SCAN+rVV10_phase": "Of the 52 bonds that its middle has as cut, it has broken 0, and it has made 0 new. As vectors they lie 0.02 Å from the crystal's. The coordination there is 4.9. So it keeps its phase.", "energies": {"about": "The film's energy over that of its crystal and the gases, for the area of its two faces, so it's their mean. The cell takes up 4 HCl and gives off 2 H2O, as free molecules at 0 K.", "surface_energy_J_per_m2": {"r²SCAN+rVV10": 1.319, "r²SCAN": 1.179, "PBEsol": 1.057, "LDA": 1.216, "one-shot HSE06": 1.027, "spread_as_percent_of_the_main_value": 22}, "the_compound's_usual_phase": "α (corundum, R-3c)", "the_film's_energy_over_that_phase's_crystal_and_the_gases_meV_per_cation": {"r²SCAN+rVV10": 311.4, "r²SCAN": 264.2, "PBEsol": 282.5, "LDA": 344.0, "one-shot HSE06": 227.7}, "its_own_crystal's_part_of_that_meV_per_cation": {"r²SCAN+rVV10": 76.9, "r²SCAN": 54.6, "PBEsol": 94.7, "LDA": 127.8, "one-shot HSE06": 45.1}, "coverage": "2.93 × (O replaced by 2 Cl) per nm²", "energy_of_the_change_from_the_bare_film_eV": {"for": "each (O replaced by 2 Cl)", "r²SCAN+rVV10": -1.377, "r²SCAN": -1.215, "PBEsol": -1.393, "LDA": -1.471, "one-shot HSE06": -1.232, "methods_agree_on_the_sign": "yes"}}, "r²SCAN+rVV10_stress": {"about": "The film's stress beyond its crystal's, as the mean of its two faces. It's positive where a face would shrink, and x is along the cell's first axis.", "surface_stress_N_per_m": {"xx": 0.41, "yy": 1.97, "xy": 1.87}}, "levels_eV": {"the_top's_vacuum_over_the_bottom's": {"r²SCAN+rVV10": 0.0, "r²SCAN": 0.0, "PBEsol": 0.0, "LDA": 0.0}, "about_the_edges": "Against the vacuum beside each face. The film's own edges are its last filled and first empty levels, wherever in the film they lie. The crystal's edges are those of the bulk, placed by the mean potential at the middle layers' cations, so they leave out surface states and confinement.", "the_film's_own_edges": {"r²SCAN+rVV10": {"top": {"ionisation_energy": 8.58, "electron_affinity": 3.39}, "bottom": {"ionisation_energy": 8.58, "electron_affinity": 3.39}, "gap": 5.19}, "one-shot HSE06": {"top": {"ionisation_energy": 9.4, "electron_affinity": 3.23}, "bottom": {"ionisation_energy": 9.4, "electron_affinity": 3.23}, "gap": 6.17}}, "the_crystal's_edges": {"r²SCAN+rVV10": {"top": {"ionisation_energy": 8.58, "electron_affinity": 3.02}, "bottom": {"ionisation_energy": 8.58, "electron_affinity": 3.01}, "gap": 5.56}, "one-shot HSE06": {"top": {"ionisation_energy": 9.43, "electron_affinity": 2.86}, "bottom": {"ionisation_energy": 9.42, "electron_affinity": 2.85}, "gap": 6.57}}, "change_in_the_crystal's_ionisation_energy_from_the_bare_film_as_the_faces'_mean": {"r²SCAN+rVV10": 0.11, "one-shot HSE06": 0.1, "methods_agree_on_the_sign": "yes"}}, "r²SCAN+rVV10_structure": {"about": "Coordinations are Hoppe's effective ones, with their weighted bond lengths. An anion's charge is Bader's, with its hydrogens'. A face's anions are those down to 1.2 Å under its outer layer of cations.", "space_group_within_0.05_A": "P-1", "its_cut_leaves_two_like_faces": true, "the_crystal": {"coordination": 4.9, "bond_A": 1.85, "bader_charge_e": 2.5, "anions": ["8 O on 3 cations at 1.81 Å, -1.66 e", "4 O on 4 cations at 1.93 Å, -1.68 e"]}, "layers_of_cations_from_the_top": {"coordination": [4.5, 4.9, 4.9, 4.9, 4.9, 4.5], "bond_A": [1.894, 1.846, 1.85, 1.85, 1.846, 1.894], "bader_charge_e": [2.49, 2.5, 2.5, 2.5, 2.5, 2.49]}, "spacings_between_them_A": [2.802, 2.851, 2.603, 2.851, 2.802], "their_changes_from_the_crystal's_percent": [7.6, 0.5, -0.1, 0.5, 7.6], "each_face's_anions_and_any_foreign_ones_inside": {"top": ["1 Cl on 1 cation at 2.08 Å, -0.80 e", "1 Cl on 2 cations at 2.44 Å, -0.81 e", "3 O on 3 cations at 1.82 Å, -1.66 e", "1 O on 4 cations at 1.92 Å, -1.68 e"], "bottom": ["1 Cl on 1 cation at 2.08 Å, -0.80 e", "1 Cl on 2 cations at 2.44 Å, -0.81 e", "3 O on 3 cations at 1.82 Å, -1.66 e", "1 O on 4 cations at 1.92 Å, -1.68 e"]}, "cell_A": [[5.807, 0.0, 0.0], [1.452, 5.886, 0.0], [0.0, 0.0, 34.0]], "fractional_positions": {"Cl": "0.1198 0.4990 0.7946; 0.5357 0.0905 0.7428; 0.8256 0.4542 0.2572; 0.2421 0.0472 0.2054", "Al": "0.0950 0.6092 0.7365; 0.6380 0.3834 0.7080; 0.7901 0.8688 0.6879; 0.2618 0.8763 0.6856; 0.4543 0.1546 0.6317; 0.9673 0.1513 0.6309; 0.5952 0.6228 0.6134; 0.0952 0.6120 0.6124; 0.7080 0.1586 0.5478; 0.2089 0.1602 0.5466; 0.8405 0.6307 0.5293; 0.3415 0.6315 0.5293; 0.0193 0.9131 0.4706; 0.5204 0.9138 0.4706; 0.1520 0.3843 0.4533; 0.6528 0.3859 0.4521; 0.2657 0.9323 0.3875; 0.7658 0.9217 0.3865; 0.3937 0.3931 0.3690; 0.9066 0.3900 0.3682; 0.0993 0.6681 0.3143; 0.5710 0.6757 0.3120; 0.7234 0.1611 0.2919; 0.2664 0.9356 0.2634", "O": "0.0247 0.8994 0.7212; 0.8358 0.5671 0.7110; 0.3648 0.5837 0.7086; 0.7100 0.1798 0.6693; 0.2093 0.1620 0.6673; 0.5475 0.8281 0.6538; 0.0328 0.8291 0.6483; 0.3855 0.4660 0.6228; 0.8818 0.4612 0.6219; 0.7224 0.0912 0.5980; 0.2294 0.0882 0.5962; 0.5773 0.6867 0.5630; 0.0780 0.6835 0.5625; 0.9177 0.3190 0.5390; 0.4193 0.3203 0.5387; 0.7630 0.9409 0.5106; 0.2637 0.9407 0.5103; 0.0972 0.6038 0.4896; 0.5978 0.6037 0.4893; 0.9416 0.2243 0.4612; 0.4432 0.2255 0.4609; 0.2829 0.8611 0.4374; 0.7836 0.8579 0.4369; 0.1316 0.4564 0.4037; 0.6385 0.4533 0.4019; 0.4792 0.0832 0.3780; 0.9755 0.0786 0.3771; 0.3282 0.7154 0.3516; 0.8136 0.7163 0.3461; 0.1517 0.3824 0.3326; 0.6510 0.3647 0.3306; 0.9964 0.9608 0.2913; 0.5255 0.9774 0.2890; 0.3365 0.6453 0.2787"}}, "notes_on_the_results": {"doubts": ["The bare film that its change counts from lies on another cut of the crystal, so that change includes rearranging the film from one cut to the other."]}, "run_times": ["a crystal's r²SCAN+rVV10 relaxation in VASP, with steps from PET-MAD (10 atoms): 394 s on 16 vCPUs (Intel Xeon).", "a search of the faces with the learned potential PET-MAD, 7 runs (30 to 62 atoms): 96 to 349 s each on 16 vCPUs (AMD EPYC, Intel Xeon).", "a film's r²SCAN+rVV10 relaxation in VASP, with steps from PET-MAD, 6 runs (30 atoms): 283 to 620 s each on 16 vCPUs (AMD EPYC, Intel Xeon).", "a film's r²SCAN+rVV10 relaxation in VASP, with steps from PET-MAD (62 atoms): 559 s on 32 vCPUs (AMD EPYC).", "relaxations with the learned potential PET-MAD, 6 runs (30 to 62 atoms): 21 to 43 s each on 8 vCPUs (AMD EPYC, Intel Xeon).", "a film's single points in VASP, in r²SCAN+rVV10, r²SCAN, PBEsol and the LDA, with Bader's charges by critic2 (62 atoms): 751 s on 32 vCPUs (AMD EPYC).", "a film's one-shot HSE06 single point in VASP, after one in r²SCAN+rVV10, 2 runs (30 to 62 atoms): 105 to 492 s each on 16 vCPUs (AMD EPYC).", "a crystal's single points in VASP, in r²SCAN+rVV10, r²SCAN, PBEsol and the LDA, with Bader's charges by critic2, 2 runs (10 to 20 atoms): 132 to 176 s each on 16 vCPUs (AMD EPYC).", "a crystal's one-shot HSE06 single point in VASP, after one in r²SCAN+rVV10 (20 atoms): 112 s on 16 vCPUs (Intel Xeon).", "a crystal's one-shot HSE06 single point in VASP, after one in r²SCAN+rVV10, 3 runs (10 atoms): 70 to 212 s each on 8 vCPUs (AMD EPYC).", "a crystal's r²SCAN+rVV10 relaxation in VASP, with steps from PET-MAD (10 atoms): 409 s on 8 vCPUs (AMD EPYC).", "a crystal's single points in VASP, in r²SCAN+rVV10, r²SCAN, PBEsol and the LDA, with Bader's charges by critic2, 2 runs (10 atoms): 143 to 185 s each on 8 vCPUs (AMD EPYC).", "a film's single points in VASP, in r²SCAN+rVV10, r²SCAN, PBEsol and the LDA, with Bader's charges by critic2 (30 atoms): 188 s on 16 vCPUs (AMD EPYC).", "a film's HSE06 single point in VASP, after one in r²SCAN+rVV10 (30 atoms): 466 s on 32 vCPUs (AMD EPYC).", "a crystal's HSE06 single point in VASP, after one in r²SCAN+rVV10 (10 atoms): 370 s on 16 vCPUs (AMD EPYC).", "a molecule's r²SCAN+rVV10 relaxation in VASP, and its single points in the other functionals, 2 runs (2 to 3 atoms): 239 to 457 s each on 16 vCPUs (AMD EPYC)."]}